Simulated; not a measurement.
{"formula": "SiO2", "space_group": "C2/c", "property": "point defect", "of": {"defect": "C on O's site", "site": ["O", "8f", 0.2343, 0.3536, 0.6721]}, "method": {"name": "r²SCAN supercell at one k-point, searched from several starting structures in PBEsol, relaxed in VASP, given its energies by single points in our DFT code, corrected for its size, and set against HSE06's band edges", "program": "VASP 6.6.1 for the supercells' structures, with our DFT code for their energies, our DFT code for the band edges and the permittivity, and pydefect 0.10.1 for the correction", "known_error": "Twenty-four acceptors' levels were 0.26 eV from measured ones on average, and mostly too deep; formation energies were 0.5 eV off for Schottky and Frenkel pairs, nearly all in halides, and a like calculation of neutral oxygen vacancies was 0.8 eV off. All those tests but the oxygen vacancies' had VASP's energies for the supercells, and not our DFT code's. The cells weren't relaxed again in our DFT code, which would usually change the energies only slightly. A capture's relaxation and emission peak are more sensitive to that."}, "notes": ["The remaining notes are on the crystal's structure and ground state.", "The measured crystal that matches it was made under high pressure, and may be only metastable at normal pressure.", "A real form can lie above another if it is made at high pressure or temperature. DFT can also misrank two forms, as r²SCAN puts rutile above anatase, and hcp Co above bcc.", "The gap in r²SCAN is typically 20 to 30% too narrow, by our tests."], "caution": "Some of these results are doubtful; see the notes after them.", "values": {"host_band_gap_eV": 7.71, "stable_charges": [2, 1, 0, -2], "further_charges_may_be_stable": true, "transition_levels": [{"charges": "+2/+1", "above_valence_band_eV": 0.73, "below_conduction_band_eV": 6.98}, {"charges": "+1/0", "above_valence_band_eV": 2.32, "below_conduction_band_eV": 5.38}, {"charges": "0/-2", "above_valence_band_eV": 5.04, "below_conduction_band_eV": 2.66}], "formation_energy_with_fermi_level_at_valence_band_top_eV": {"+2": null, "+1": 1.63, "0": 3.96, "-1": 9.06, "-2": 14.04}, "formation_energy_with_fermi_level_in_mid_gap_eV": 3.96, "growth_for_these_energies": {"favours_the_defect": "most", "chemical_potentials_from_elements_at_0_K_eV": {"C": 0.0, "O": -4.21}, "in_equilibrium_with": ["elemental C", "solid SiC from the Materials Project"]}, "unpaired_electrons": {"+2": null, "+1": 1, "0": 2, "-2": 0}}, "structure": {"cell": {"a": 7.148, "b": 12.396, "c": 7.134, "beta": 119.56}, "sites": [["Si", "8f", 0.1822, 0.1415, 0.0725], ["Si", "8f", 0.216, 0.4081, 0.4588], ["O", "4c", 0.25, 0.25, 0], ["O", "4e", 0, 0.3659, 0.25], ["O", "8f", 0.0759, 0.1261, 0.5606], ["O", "8f", 0.209, 0.4617, 0.977], ["O", "8f", 0.2343, 0.3536, 0.6721]], "relaxed_in": "r²SCAN", "starting_structure": "a measured one from the Crystallography Open Database"}, "ground_state": {"method": "r²SCAN", "program": "our DFT code", "energy_above_hull_meV_per_atom": 14, "magnetic_order": "none"}, "notes_on_the_results": {"notes": ["Charges from +2 to −2 were calculated, in a supercell of 96 atoms whose images lie 11.3 Å apart. There, at one mean-value k-point, away from Γ, VASP relaxed 20 defect structures with PBEsol, and then, with r²SCAN, the best at each charge that the defect held. A relaxation stops, often at its first step in the second functional, once it is predicted to gain under 4 meV more in the first or 8 meV in the second, and that gain is counted. One that runs out of steps may have up to 50 meV left. The size correction (after Kumagai and Oba) uses a static permittivity of 5.0 to 5.2 by axis. Of three sites it is on one that may not be the lowest, since their order in PBEsol at a charge of −2 turns on where the size correction is centred. Its other charges were started only there, and on another site its levels may differ. Of the five sites that O has, only three were calculated.", "Aligned by the mean electrostatic potential, HSE06's valence-band top lies 0.88 eV below r²SCAN's, and its conduction-band bottom 0.29 eV above r²SCAN's, whose gap is 6.53 eV with the supercell's settings. Unless it is said below, a deep level stays put while those edges move, so its depth changes by that edge's shift.", "The formation energies and levels are from single points in our DFT code with r²SCAN, at the same k-point, on the structures that VASP relaxed: the perfect cell's and the defect's at charges of +2, +1, 0, −1 and −2. The elements' energies are our DFT code's too, as the chemical potentials are. The structures, the spins, the orbitals that decide which states count and the relaxation that follows a capture are VASP's. So are r²SCAN's own gap and band edges above, and the energy by which the perfect crystal traps a carrier, which therefore compares only roughly with the energies here.", "The level (0/−2) takes more than one electron at once, but there the charge −1 lies 0.06 eV higher, so near that a negative U isn't shown.", "At a charge of −2, it has 3 Si at 1.73 to 1.77 Å, where O had 2 Si at 1.61 Å, and lies 0.5 Å off the site, and one Si atom has moved 1.1 Å towards the defect's site. At a charge of 0, with two unpaired electrons and 79% of the atoms' spin on one C, it has 2 Si at 1.78 Å, where O had 2 Si at 1.61 Å. At a charge of +1, with one unpaired electron and 78% of the atoms' spin on one C, it has 1 O at 1.51 Å, where O had 2 Si at 1.61 Å (of which 2 Si are now 1.88 Å away), and lies 0.7 Å off the site, and one O atom has moved 0.8 Å towards the defect's site. At a charge of +2, it has 1 O at 1.38 Å, where O had 2 Si at 1.61 Å (of which 2 Si are now 1.93 to 1.96 Å away), and lies 0.7 Å off the site, and one O atom has moved 0.9 Å towards the defect's site.", "O₂ is taken as no richer than at 1000 K and 1 bar, and all else is at 0 K. With the Fermi level less than 0.68 eV below the conduction-band bottom its energy is below zero, so it would form until it had pushed the Fermi level back.", "The level (+2/+1) lies inside r²SCAN's own valence band, and would leave the gap if it moved with that edge to HSE06's. By this method, the last hole at a charge of +2 is bound hardly more deeply, if at all, than one that traps itself in the perfect crystal, which gains 0.60 eV with its self-interaction avoided. So it may belong or pass to the host, and that charge may not be stable. Each charge's spin was chosen at a k-point that splits degenerate levels, and in PBEsol unless another came close there, so a higher one may be the true one. Only the nearest neighbours are listed, so longer bonds may be left out. HSE06 often makes so wide a gap too narrow, by a few tenths of an eV or, in the widest, by over 2 eV, so levels may lie further from one edge or both than is given, and one just inside the true gap may be missed. The edges' error also passes into the formation energies of charged states, and of those with a shallow or localised carrier.", "At one or more charges, the potentials at the distant atoms, on which the correction for the supercell's size is aligned, disagree among themselves. So that correction is unusually uncertain there, and the values that it's likeliest to spoil aren't given.", "With two or more holes, this defect may have a lower structure than the search found, since the atoms around it can then bond or move in more ways than were tried. So the values that this is likeliest to change aren't given, and the others are for the structures that were found.", "The remaining notes are on the crystal's structure and ground state.", "The crystal lies 14 meV per atom above another structure of this formula, a measured one (COD 9005017) in space group P3_221."]}, "run_times": {"this_property": ["Our DFT code, r²SCAN single point (24 atoms, 40 k-points): 9 s on 4 vCPUs (Intel Xeon Platinum 8488C).", "Our DFT code, HSE06 single point with band energies (24 atoms, 3×3×3 k-mesh, bands at 1 k-point): 50 s on 16 vCPUs (Intel Xeon).", "Our DFT code, r²SCAN single point with band energies (24 atoms, 4×4×4 k-mesh, bands at 4 k-points): 15 s on 4 vCPUs (Intel Xeon 6975P-C).", "Our DFT code, r²SCAN DFPT Γ-point phonons, permittivity and Born charges with their ground state (24 atoms, 40 k-points, further k-points of its own for the field's response): 2.4 min on 4 vCPUs (Intel Xeon 6975P-C).", "pydefect, finite-size charge corrections, 20 runs: 2 to 3 s each on 4 vCPUs, summing to 42 s.", "Our DFT code, r²SCAN single point, 6 runs (96 atoms, 1 k-point): from 40 s (charged cell) to 2.2 min (spin-polarised, charged cell) on 4 vCPUs (Intel Xeon), summing to 8.2 min.", "Its runs, timed or not, include those on the perfect crystal, and any on an element, but not those behind its hull of competing phases."]}}